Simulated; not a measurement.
{"formula": "C4H12FNO4Os", "space_group": "Aem2", "property": "orbital make-up of the electronic states", "method": {"name": "r²SCAN+rVV10, with Löwdin's projections of the states", "program": "our DFT code", "known_error": "In our tests on 61 crystals, our DFT code and VASP agreed within 0.05 eV on a centre and 1 point on a share nine times in ten, but another choice of orbitals often changes a share by 10 to 60% of itself, and typically moves a centre by 0.1 eV, or by 0.3 for an early metal's d and 0.7 for a metal's p."}, "notes": ["Our DFT code projects the states on free atoms' orbitals, made orthogonal by Löwdin's method, and our own script averages over energy, so counts and shares are approximate.", "A shell's centre is the mean energy of the middle 80% of its filled states, over all its element's atoms, and its marks are the means around their 10% and 90% points. Its count includes its share of the bonds, so a formally empty shell has one too.", "Energies are from the valence-band top, and states are counted down to −12 eV. A shell may have gaps between its marks, so its centre is a mean and needn't be a level. Weight in a distant band can pull a mark far out, and the centre too.", "The shares of the highest filled and the lowest empty state are means over any states that are degenerate with them. Those within 0.3 eV can differ, since a flatter band nearby can outweigh that state.", "The rest of the states lies in shells that aren't named, such as most elements' outer s, or in no orbital, as between the atoms. Most metals' empty p shells aren't projected on, so their neighbours' counts and shares take in part of that weight.", "These states are calculated without spin–orbit coupling, which would split Os 5d.", "The remaining notes are on the crystal's structure and ground state.", "In a crystal of molecules, the gap in r²SCAN+rVV10 was typically 35 to 45% narrower than by G₀W₀ in our tests."], "caution": "Some of these results are doubtful; see the notes after them.", "structure": {"cell": {"a": 6.887, "b": 11.395, "c": 10.643}, "sites": [["N", "4a", 0, 0, -0.0072], ["H", "8d", -0.0756, 0.1256, 0.3566], ["H", "8d", -0.0129, 0.1318, 0.6327], ["H", "8d", 0.258, 0.0971, 0.9727], ["H", "8d", 0.2133, -0.0083, 0.8513], ["H", "8d", 0.2066, 0.0472, 0.6291], ["H", "8d", 0.1627, 0.1546, 0.5107], ["Os", "4c", 0.4491, 0.25, 0.2612], ["C", "8d", 0.1484, 0.0582, 0.9117], ["C", "8d", 0.096, 0.0905, 0.5729], ["O", "4c", 0.3064, 0.25, 0.7301], ["O", "4c", 0.4568, 0.25, 0.4226], ["O", "8d", 0.3846, 0.1209, 0.1893], ["F", "4c", 0.1499, 0.25, 0.3003]], "relaxed_in": "r²SCAN+rVV10", "starting_structure": "a measured one from the Crystallography Open Database"}, "values": {"filled_shells": {"N 2p": {"electrons_per_atom": 3.7, "centre_eV": -7.08, "lower_mark_eV": -11.9, "upper_mark_eV": -2.4}, "H 1s": {"electrons_per_atom": 0.8, "centre_eV": -4.9, "lower_mark_eV": -11.8, "upper_mark_eV": -2.3}, "Os 5d": {"electrons_per_atom": 4.5, "centre_eV": -5.19, "lower_mark_eV": -5.5, "upper_mark_eV": -4.9}, "C 2p": {"electrons_per_atom": 3.2, "centre_eV": -3.56, "lower_mark_eV": -6.4, "upper_mark_eV": -2.0}, "O 2p": {"electrons_per_atom": 4.6, "centre_eV": -2.16, "lower_mark_eV": -5.2, "upper_mark_eV": -0.3}, "F 2p": {"electrons_per_atom": 5.7, "centre_eV": -0.83, "lower_mark_eV": -3.5, "upper_mark_eV": 0.0}}, "shares_within_0.3_eV_of_the_valence_band_top_percent": {"F 2p": 49, "O 2p": 47, "C 2p": 2, "the rest": 1}, "shares_within_0.3_eV_of_the_conduction_band_bottom_percent": {"O 2p": 54, "Os 5d": 41, "F 2p": 1, "C 2p": 1, "the rest": 3}, "shares_of_the_highest_filled_state_percent": {"F 2p": 48, "O 2p": 47, "C 2p": 3, "the rest": 1}, "shares_of_the_lowest_empty_state_percent": {"O 2p": 53, "Os 5d": 42, "F 2p": 1, "C 2p": 1, "H 1s": 1, "the rest": 3}}, "ground_state": {"method": "r²SCAN+rVV10", "program": "our DFT code", "energy_above_hull_meV_per_atom": 310, "magnetic_order": "none"}, "notes_on_the_results": {"notes": ["What a shell has below the lowest energy that is counted, as in the 2s bands of N, O and F, is left out, so its count can be short. That limit may run through a band here, so the marks and centres of N 2p and H 1s may depend on it.", "The remaining notes are on the crystal's structure and ground state.", "The crystal's relaxation moved far from the starting structure."]}, "run_times": {"this_property": ["Our DFT code, r²SCAN+rVV10 single point with density of states (46 atoms, 4×4×4 k-mesh, 392-point k-mesh for the density of states): 1.9 min on 16 vCPUs (Intel Xeon)."]}}